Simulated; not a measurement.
{"formula": "Au4GeBi2", "space_group": "P2_1/m", "property": "orbital make-up of the electronic states", "method": {"name": "r²SCAN, with Löwdin's projections of the states", "program": "our DFT code", "known_error": "In our tests on 61 crystals, our DFT code and VASP agreed within 0.05 eV on a centre and 1 point on a share nine times in ten, but another choice of orbitals often changes a share by 10 to 60% of itself, and typically moves a centre by 0.1 eV, or by 0.3 for an early metal's d and 0.7 for a metal's p."}, "notes": ["Our DFT code projects the states on free atoms' orbitals, made orthogonal by Löwdin's method, and our own script averages over energy, so counts and shares are approximate.", "A shell's centre is the mean energy of the middle 80% of its filled states, over all its element's atoms, and its marks are the means around their 10% and 90% points. Its count includes its share of the bonds, so a formally empty shell has one too.", "Energies are from the Fermi level, and states are counted down to −12 eV, or −17 for Ge 4s, Ge 4p, Bi 6s and Bi 6p. A shell may have gaps between its marks, so its centre is a mean and needn't be a level. Weight in a distant band can pull a mark far out, and the centre too.", "Densities of states are of both spins, and are converged to about 5%, except beside narrow peaks and in dips. Those at the Fermi level are averaged over about 0.1 eV, so beside a steep edge they take in its tail.", "The rest of the states lies in shells that aren't named, such as most elements' outer s, or in no orbital, as between the atoms. Most metals' empty p shells aren't projected on, so their neighbours' counts and shares take in part of that weight.", "These states are calculated without spin–orbit coupling, which would split Au 5d and Bi 6p."], "caution": "The crystal's structure or ground state is in some doubt; see the notes after the results.", "values": {"filled_shells": {"Au 5d": {"electrons_per_atom": 9.7, "centre_eV": -4.58, "lower_mark_eV": -6.0, "upper_mark_eV": -3.2}, "Ge 4s": {"electrons_per_atom": 1.7, "centre_eV": -8.54, "lower_mark_eV": -10.5, "upper_mark_eV": -2.1}, "Ge 4p": {"electrons_per_atom": 2.8, "centre_eV": -3.53, "lower_mark_eV": -7.0, "upper_mark_eV": -0.6}, "Bi 6s": {"electrons_per_atom": 1.9, "centre_eV": -11.0, "lower_mark_eV": -12.3, "upper_mark_eV": -4.5}, "Bi 6p": {"electrons_per_atom": 3.1, "centre_eV": -3.22, "lower_mark_eV": -6.5, "upper_mark_eV": -0.5}}, "states_at_the_fermi_level_per_eV_per_atom": 0.36, "mean_states_per_eV_per_atom_in_ranges_from_the_fermi_level": {"−1.5 to 0 eV": 0.42, "−0.3 to 0 eV": 0.37, "0 to 0.3 eV": 0.34, "0 to 1.5 eV": 0.38}, "shares_at_the_fermi_level_percent": {"Bi 6p": 46, "Ge 4p": 18, "Au 5d": 14, "Ge 4s": 2, "Bi 6s": 2, "the rest": 18}, "states_at_the_fermi_level_per_eV_per_atom_of_its_element": {"Au 5d": 0.087, "Ge 4s": 0.056, "Ge 4p": 0.45, "Bi 6s": 0.027, "Bi 6p": 0.57}}, "structure": {"cell": {"a": 7.147, "b": 6.674, "c": 6.88, "beta": 101.55}, "sites": [["Au", "2e", 0.0247, 0.25, 0.354], ["Au", "2e", 0.637, 0.25, 0.3841], ["Au", "4f", 0.2562, 0.5357, 0.9367], ["Ge", "2e", 0.3012, 0.25, 0.1751], ["Bi", "2e", 0.3688, 0.25, 0.6498], ["Bi", "2e", 0.8995, 0.25, 0.762]], "relaxed_in": "r²SCAN", "starting_structure": "a calculated one from the Alexandria database"}, "ground_state": {"method": "r²SCAN", "program": "our DFT code", "energy_above_hull_meV_per_atom": 66, "magnetic_order": "none"}, "notes_on_the_results": {"notes": ["Within 1.5 eV of the Fermi level the density of states, per eV and atom and averaged over about 0.1 eV, is highest (0.51) at −0.85 eV. Within 1.5 eV of the Fermi level it is lowest (0.31) at the lower end of that range.", "The remaining notes are on the crystal's structure and ground state.", "The crystal's relaxation moved far from the starting structure."]}, "run_times": {"this_property": ["Our DFT code, r²SCAN single point with density of states (14 atoms, 180 k-points, 10×10×10 k-mesh for the density of states): 86 s on 16 vCPUs (Intel Xeon)."]}}